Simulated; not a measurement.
{"formula": "Zn2TaN3", "space_group": "Cmc2_1", "property": "point defect", "of": {"defect": "Zn on Ta's site"}, "method": {"name": "r²SCAN supercell at one k-point, searched from several starting structures in PBEsol, corrected for its size, and set against HSE06's band edges", "program": "VASP 6.6.1, with our DFT code for the band edges and the permittivity, and pydefect 0.10.1 for the correction", "known_error": "This sort of defect wasn't checked systematically, but donors' levels deeper than 0.1 eV were 0.4 eV from measured ones on average, and anion vacancies' 0.6 eV; formation energies were 0.5 eV off for Schottky and Frenkel pairs, nearly all in halides, and a like calculation of neutral oxygen vacancies was 0.8 eV off."}, "notes": ["Charges from +3 to −3 were calculated, in a supercell of 72 atoms whose images lie 9.8 Å apart. There, at one mean-value k-point, away from Γ, VASP relaxed 23 defect structures with PBEsol, and then, with r²SCAN, the best at each charge that the defect held. A relaxation stops, often at its first step in the second functional, once it is predicted to gain under 4 meV more in the first or 8 meV in the second, and that gain is counted. One that runs out of steps may have up to 50 meV left. The size correction (after Kumagai and Oba) uses a static permittivity of 11.3 to 12.6 by axis.", "The remaining notes are on the crystal's structure and ground state.", "The gap in r²SCAN is typically 20 to 30% too narrow, by our tests."], "caution": "Some of these results are doubtful; see the notes after them.", "values": {"host_band_gap_eV": 3.5, "stable_charges": null, "transition_levels": [{"charges": "+3/+2", "above_valence_band_eV": 0.62, "below_conduction_band_eV": 2.88}, {"charges": "+2/+1", "above_valence_band_eV": null, "below_conduction_band_eV": null}, {"charges": "+1/-1", "above_valence_band_eV": null, "below_conduction_band_eV": null}, {"charges": "-1/-2", "above_valence_band_eV": null, "below_conduction_band_eV": null}, {"charges": "-2/-3", "above_valence_band_eV": 2.34, "below_conduction_band_eV": 1.16}], "formation_energy_with_fermi_level_at_valence_band_top_eV": {"+3": 1.01, "+2": 1.63, "+1": null, "0": 4.69, "-1": null, "-2": 7.38, "-3": 9.71}, "formation_energy_with_fermi_level_in_mid_gap_eV": null, "growth_for_these_energies": {"chemical_potentials_from_elements_at_0_K_eV": {"Zn": 0.0, "Ta": -2.47}, "in_equilibrium_with": ["elemental Zn", "solid Ta₃N₅ from the Materials Project"]}, "unpaired_electrons": {"+3": 0, "+2": 1, "+1": 0, "-1": 0, "-2": 1, "-3": 0}}, "structure": {"cell": {"a": 9.798, "b": 5.733, "c": 5.376}, "sites": [["Zn", "8b", 0.1721, 0.1616, 0], ["Ta", "4a", 0, 0.3298, 0.4902], ["N", "4a", 0, 0.3462, 0.8588], ["N", "8b", 0.1596, 0.1699, 0.3776]], "relaxed_in": "r²SCAN", "starting_structure": "a calculated one from the Materials Project"}, "ground_state": {"method": "r²SCAN", "program": "our DFT code", "energy_above_hull_meV_per_atom": 0, "magnetic_order": "none"}, "notes_on_the_results": {"notes": ["Aligned by the mean electrostatic potential, HSE06's valence-band top lies 0.60 eV below r²SCAN's, and its conduction-band bottom 0.25 eV above r²SCAN's, whose gap is 2.65 eV with the supercell's settings. These values leave out spin–orbit coupling, which narrows the ground state's gap by 0.04 eV. Unless it is said below, a deep level stays put while those edges move, so its depth changes by that edge's shift.", "At a charge of −3, it has 4 N at 1.95 to 2.13 Å, where Ta had 4 N at 1.91 to 1.99 Å. At a charge of −2, with one unpaired electron and 63% of the atoms' spin on two N, it has 4 N at 1.97 to 2.06 Å, where Ta had 4 N at 1.91 to 1.99 Å. At a charge of +2, with one unpaired electron and 73% of the atoms' spin on two N, it has 4 N at 1.86 to 2.21 Å, where Ta had 4 N at 1.91 to 1.99 Å, and lies 0.7 Å off the site, and 2 N atoms have moved 1.0 to 1.1 Å off their sites. At a charge of +3, it has 2 N at 1.83 to 1.86 Å, where Ta had 4 N at 1.91 to 1.99 Å (of which 2 N are now 2.27 to 2.46 Å away), and lies 0.8 Å off the site, and 2 N atoms have moved 0.9 to 1.2 Å off their sites.", "At a charge of +1 it or the atoms near it can rearrange, but the best such structure that was found misses being stable by 0.25 eV where it comes nearest: it has 4 N at 1.89 to 2.19 Å, where Ta had 4 N at 1.91 to 1.99 Å, and lies 0.4 Å off the site, and 2 N atoms have moved 1.0 to 1.1 Å off their sites.", "By these energies the crystal can't form from N₂ at 1000 K and 1 bar (−1.03 eV for N), so the growth that needs the least of that gas is taken, whether or not it is the best.", "The following capture's numbers are only for information, and aren't settled, since the energy of one of its two charges isn't. At a charge of +2 the defect can capture an electron from the conduction-band bottom, which frees 1.81 eV. The atoms then move, by 6.4 amu^½ Å in mass-weighted distance, and give 0.59 eV to phonons, so the emission peaks at 1.23 eV. Of that relaxation, 0.11 eV is the correction for the cell's size, mostly for the ions' polarisation beyond it. The motion and its forces are only those within the cell. By the forces that set off that motion, the phonons' mean energy is 101 meV, and so the Huang–Rhys factor is 5.8. That makes the band 0.57 eV wide at half its height in the cold, and 0.58 eV at 300 K. The two states' parabolas cross 0.64 eV up, which is the classical barrier to capture without light. Any error in HSE06's gap passes into these energies. This capture is at the level (+2/+1), 1.68 eV above the valence-band top and 1.81 eV below the conduction-band bottom. That isn't among the levels above, since the state at a charge of +1 misses being stable by 0.25 eV where it comes nearest. In that state, it has 4 N at 1.89 to 2.19 Å, where Ta had 4 N at 1.91 to 1.99 Å, and lies 0.4 Å off the site, and 2 N atoms have moved 1.0 to 1.1 Å off their sites.", "The closed shell at a charge of +1 came out unstable beside a stable open one, from whose structure it wasn't started. So a lower form or spin of it may have been missed, and its energy and levels aren't settled. The closed shell at a charge of −1 came out unstable beside a stable open one, from whose structure it wasn't started. So a lower form or spin of it may have been missed, and its energy and levels aren't settled. That charge may be the lowest in mid-gap, so the energy there isn't settled.", "These numbers aren't settled, and are only for information. The charges that came out stable are +3, +2, −2 and −3. With the Fermi level at the valence-band top, the formation energy came out at 3.31 eV at a charge of +1 and 6.17 eV at −1. Counted from the valence-band top, the runs put the level (+2/−2) at 1.44 eV. In mid-gap the formation energy came out at 3.88 eV.", "With the Fermi level less than 0.26 eV below the conduction-band bottom its energy is below zero, so it would form until it had pushed the Fermi level back.", "The size correction reaches 1.7 eV, so the energy at a charge of −3 is less sure. Its structure at a charge of −1 isn't described here, and may differ by bonds that are broken or made. This Zn has no valence electron left to give once the defect's charge is −3, so at +3 the further holes are on the host's atoms, some of which may have formed a new bond. Only the nearest neighbours are listed, so longer bonds may be left out. HSE06 often makes so wide a gap too narrow, by a few tenths of an eV or, in the widest, by over 2 eV, so levels may lie further from one edge or both than is given, and one just inside the true gap may be missed. The edges' error also passes into the formation energies of charged states, and of those with a shallow or localised carrier."]}, "run_times": {"this_property": ["Our DFT code, r²SCAN single point (12 atoms, 72 k-points): 10 s on 4 vCPUs (AMD EPYC).", "Our DFT code, HSE06 single point with band energies (12 atoms, 64 k-points, bands at 2 k-points): 38 s on 16 vCPUs (AMD EPYC).", "Our DFT code, r²SCAN single point with band energies (12 atoms, 126 k-points, bands at 4 k-points): 13 s on 4 vCPUs (AMD EPYC).", "Our DFT code, r²SCAN DFPT Γ-point phonons, permittivity and Born charges with their ground state (12 atoms, 90 k-points, further k-points of its own for the field's response): 39 s on 16 vCPUs (Intel Xeon).", "pydefect, finite-size charge corrections, 33 runs: 2 to 3 s each on 4 vCPUs, summing to 70 s.", "Its runs, timed or not, include those on the perfect crystal, and any on an element, but not those behind its hull of competing phases."]}}